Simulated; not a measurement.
{"formula": "CaMg4", "space_group": "I4/m", "property": "orbital make-up of the electronic states", "method": {"name": "r²SCAN, with Löwdin's projections of the states", "program": "our DFT code", "known_error": "In our tests on 61 crystals, our DFT code and VASP agreed within 0.05 eV on a centre and 1 point on a share nine times in ten, but another choice of orbitals often changes a share by 10 to 60% of itself, and typically moves a centre by 0.1 eV, or by 0.3 for an early metal's d and 0.7 for a metal's p."}, "notes": ["Our DFT code projects the states on free atoms' orbitals, made orthogonal by Löwdin's method, and our own script averages over energy, so counts and shares are approximate.", "Densities of states are of both spins, and are converged to about 5%, except beside narrow peaks and in dips. Those at the Fermi level are averaged over about 0.1 eV, so beside a steep edge they take in its tail.", "The empty d shell of Ca is projected on for the shares, and not for the counts.", "The d shell of Ca is wide enough to take in part of the neighbours' states, so its weight at the Fermi level can be too high."], "caution": "Some of these results are doubtful; see the notes after them.", "values": {"states_at_the_fermi_level_per_eV_per_atom": 0.43, "mean_states_per_eV_per_atom_in_ranges_from_the_fermi_level": {"−1.5 to 0 eV": 0.47, "−0.3 to 0 eV": 0.47, "0 to 0.3 eV": 0.43, "0 to 1.5 eV": 0.54}, "shares_at_the_fermi_level_percent": {"Ca 3d": 31, "the rest": 69}, "states_at_the_fermi_level_per_eV_per_atom_of_its_element": {"Ca 3d": 0.68}}, "structure": {"cell": {"a": 7.131, "c": 5.092}, "sites": [["Ca", "2a", 0, 0, 0], ["Mg", "8h", 0.1977, 0.4338, 0]], "relaxed_in": "r²SCAN", "starting_structure": "a calculated one from the Alexandria database"}, "ground_state": {"method": "r²SCAN", "program": "our DFT code", "energy_above_hull_meV_per_atom": 67, "magnetic_order": "none"}, "notes_on_the_results": {"notes": ["This analysis names no shell of its elements.", "Within 1.5 eV of the Fermi level the density of states, per eV and atom and averaged over about 0.1 eV, is highest (0.62) at +0.70 eV. Within 1.5 eV of the Fermi level it is lowest (0.41) at −1.15 eV.", "The rest of the states lies in shells that aren't named, such as most elements' outer s, or in no orbital, as between the atoms. At the Fermi level it is so large that the named shells are a poor description. Most metals' empty p shells aren't projected on, so their neighbours' counts and shares take in part of that weight."]}, "run_times": {"this_property": ["Our DFT code, r²SCAN single point with density of states (5 atoms, 9×9×9 k-mesh, 16×16×16 k-mesh for the density of states): 11 s on 16 vCPUs (AMD EPYC)."]}}